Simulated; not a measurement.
{"formula": "Ba5Sr5Bi6", "space_group": "Amm2", "property": "Bader charges", "method": {"name": "r²SCAN+rVV10, with Bader's analysis of the density", "program": "our DFT code", "known_error": "In our tests on over 100 crystals, our DFT code's and VASP's mean charges of an element differed by 0.01 e in the median, and by about 0.3 e at most, in perchlorates, where our DFT code's match a calculation with all the electrons."}, "notes": ["Sites are numbered by element in the order of the structure's list, and are given only where an element's atoms differ by 0.05 e or more.", "A Bader charge is not an oxidation state: in a salt it's usually smaller, and in an alloy it also counts how the atoms share the space.", "Our own script averages the atoms' charges, and gives any maximum of the density on a bond between two like atoms of a non-metal or metalloid to those atoms.", "Electrons between the atoms, as in an electride, count as an atom's unless the density has a maximum there.", "The values leave out spin–orbit coupling."], "caution": "The crystal's structure or ground state is in some doubt; see the notes after the results.", "structure": {"cell": {"a": 7.6, "b": 17.185, "c": 9.991}, "sites": [["Ba", "2a", 0, 0, 0], ["Ba", "4d", 0, 0.1254, 0.3805], ["Ba", "4e", 0.5, 0.1263, 0.1275], ["Sr", "2b", 0.5, 0, 0.511], ["Sr", "8f", 0.25, 0.1664, 0.7525], ["Bi", "2a", 0, 0, 0.6487], ["Bi", "2b", 0.5, 0, 0.8554], ["Bi", "4d", 0, 0.1974, 0.057], ["Bi", "4e", 0.5, 0.193, 0.4531]], "relaxed_in": "r²SCAN+rVV10", "starting_structure": "a calculated one from the Alexandria database"}, "values": {"mean_charges_e": {"Ba": 1.1, "Sr": 1.33, "Bi": -1.93}, "charges_of_unlike_sites_e": {"Sr1": 1.29, "Sr2": 1.34}, "mean_basin_volumes_Å3": {"Ba": 34.4, "Sr": 23.4, "Bi": 57.8}, "electrons_outside_the_atoms_per_formula_unit": 0.59}, "ground_state": {"method": "r²SCAN+rVV10", "program": "our DFT code", "energy_above_hull_meV_per_atom": 9, "magnetic_order": "ferromagnetic"}, "notes_on_the_results": {"notes": ["The density has maxima away from the nuclei, whose 0.59 electrons per formula unit belong to no atom.", "The basins leave out 3% of the cell, where the density is under 0.001 electrons per bohr³ or belongs to no atom.", "The remaining notes are on the crystal's structure and ground state.", "DFT often gives a metal weak moments that the real one lacks, so this one's may not be real.", "The ground state's bands, in r²SCAN+rVV10, touch or overlap only slightly, and that functional can close a real gap."]}, "run_times": {"this_property": ["Our DFT code, r²SCAN+rVV10 single point with Bader charges (16 atoms, 175 k-points, spin-polarised): 2.2 min on 16 vCPUs (AMD EPYC)."]}}